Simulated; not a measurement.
{"formula": "PbUS3", "space_group": "Pnma", "property": "Bader charges", "method": {"name": "r²SCAN+rVV10, with Bader's analysis of the density", "program": "our DFT code", "known_error": "In our tests on over 100 crystals, our DFT code's and VASP's mean charges of an element differed by 0.01 e in the median, and by about 0.3 e at most, in perchlorates, where our DFT code's match a calculation with all the electrons."}, "notes": ["Sites are numbered by element in the order of the structure's list, and are given only where an element's atoms differ by 0.05 e or more.", "A Bader charge is not an oxidation state: in a salt it's usually smaller, and in an alloy it also counts how the atoms share the space.", "Our own script averages the atoms' charges, and gives any maximum of the density on a bond between two like atoms of a non-metal or metalloid to those atoms.", "Electrons between the atoms, as in an electride, count as an atom's unless the density has a maximum there.", "The values leave out spin–orbit coupling.", "The remaining notes are on the crystal's structure and ground state.", "A partly filled 5f shell has several states in r²SCAN, and a calculation can end in one that is up to 0.1 eV per atom above the lowest, with another gap and another ranking of the magnetic orders.", "The ground state's moments on uranium are the spins alone, without the orbital moments that spin–orbit coupling brings. The real moments on uranium, and their order, may be quite different, or they may vanish.", "r²SCAN puts the filled 5f levels of uranium too high and the empty ones too low, which can close a gap, and then makes its magnetic order unreliable.", "r²SCAN+rVV10 can give a metal moments that are too large, or that the real one lacks, and can choose the wrong order."], "caution": "The crystal's structure or ground state is in some doubt; see the notes after the results.", "structure": {"cell": {"a": 9.581, "b": 4.071, "c": 13.824}, "sites": [["Pb", "4c", 0.0165, 0.25, 0.1686], ["U", "4c", 0.1756, 0.25, 0.5456], ["S", "4c", 0.1613, 0.25, 0.9851], ["S", "4c", 0.3, 0.25, 0.7159], ["S", "4c", 0.4935, 0.25, 0.1054]], "relaxed_in": "r²SCAN+rVV10", "starting_structure": "a calculated one from the Alexandria database"}, "values": {"mean_charges_e": {"Pb": 1.07, "U": 2.1, "S": -1.06}, "charges_of_unlike_sites_e": {"S1": -1.09, "S2": -0.98, "S3": -1.1}, "mean_basin_volumes_Å3": {"Pb": 26.8, "U": 19.8, "S": 29.4}}, "ground_state": {"method": "r²SCAN+rVV10", "program": "our DFT code", "energy_above_hull_meV_per_atom": 60, "magnetic_order": "ferromagnetic", "kind_of_order_is_decided_in_this_method": false}, "notes_on_the_results": {"notes": ["The remaining notes are on the crystal's structure and ground state.", "The magnetic order is undecided, since the lowest states are too close to rank with confidence.", "A distortion to a lower symmetry strains the crystal by up to 0.5% and shifts atoms by up to 0.06 Å, which is averaged out in the structure that is given."]}, "run_times": {"this_property": ["Our DFT code, r²SCAN+rVV10 single point with Bader charges (20 atoms, 192 k-points, spin-polarised): 6.1 min on 16 vCPUs (Intel Xeon)."]}}